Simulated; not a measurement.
{"material": "Cu3Ge", "structure_type": "space group Pmmn", "space_group": "Pmmn (59)", "method": "Plane-wave PAW DFT, on a perfect, fully ordered crystal. r²SCAN, PBEsol and RPBE each relaxed it at 0 K within its space group, and searched its primitive cell for a lower electronic or magnetic state. Each keeps its own lattice. The main method is r²SCAN, whose lattice and moments any further method takes, with no such search. Spin–orbit coupling is left out unless it's named. The linearised Boltzmann equation was solved with harmonic phonons and their couplings from density-functional perturbation theory. It leaves out thermal expansion, anharmonicity, defects, and scattering by other electrons or by spins. A mean resistivity is that of the mean conductivity. A mean free path is the Fermi surface's ρλ over the resistivity, unless it's weighted by the current.", "lab_check": "This method missed its lab check. At room temperature the main method differed from the measured phonon-limited resistivities of 10 compounds by a factor of 1.6 on average (7 too low). Studies of one compound can differ by 70%. It differed from 16 less certain values, most of which include defects' resistance, by a factor of 1.9 on average (15 too low).", "conventional_cell_by_method": {"r²SCAN": {"a_A": 4.1694, "b_A": 5.2348, "c_A": 4.5298}, "PBEsol": {"a_A": 4.1581, "b_A": 5.2073, "c_A": 4.5158}, "RPBE": {"a_A": 4.2787, "b_A": 5.3639, "c_A": 4.6488}}, "primitive_cell_in_r²SCAN": {"vectors_A": [[4.1694, 0.0, 0.0], [0.0, 5.2348, 0.0], [0.0, 0.0, 4.5298]], "fractional_sites": [["Cu", 0.0, 0.0, 0.1642], ["Cu", 0.5, 0.5, 0.8358], ["Cu", 0.0, 0.7514, 0.6635], ["Cu", 0.0, 0.2486, 0.6635], ["Cu", 0.5, 0.2514, 0.3365], ["Cu", 0.5, 0.7486, 0.3365], ["Ge", 0.0, 0.5, 0.1752], ["Ge", 0.5, 0.0, 0.8248]]}, "by_method": {"r²SCAN": {"resistivity_uohm_cm": {"295 K": {"along a": 6.16, "along b": 7.48, "along c": 9.19, "mean": 7.41}, "373 K": {"along a": 7.89, "along b": 9.59, "along c": 11.8, "mean": 9.5}, "673 K": {"along a": 14.5, "along b": 17.6, "along c": 21.7, "mean": 17.4}}, "at_295_K": {"mean_free_path_nm": {"along a": 14.0, "along b": 12.3, "along c": 12.0}, "current_weighted_mean_free_path_nm": {"along a": 14.6, "along b": 12.8, "along c": 12.6}}, "on_the_0_K_Fermi_surface": {"electron_phonon_coupling": 0.309, "transport_coupling": {"along a": 0.324, "along b": 0.328, "along c": 0.336}, "log_mean_phonon_meV": 14.8, "squared_plasma_energy_eV2": {"along a": 59.6, "along b": 49.4, "along c": 41.3}}}, "PBEsol": {"resistivity_uohm_cm": {"295 K": {"along a": 6.04, "along b": 7.3, "along c": 9.27, "mean": 7.31}, "373 K": {"along a": 7.74, "along b": 9.38, "along c": 11.9, "mean": 9.38}, "673 K": {"along a": 14.2, "along b": 17.2, "along c": 21.8, "mean": 17.2}}, "at_295_K": {"mean_free_path_nm": {"along a": 14.1, "along b": 12.4, "along c": 12.2}, "current_weighted_mean_free_path_nm": {"along a": 14.6, "along b": 12.9, "along c": 12.8}}, "on_the_0_K_Fermi_surface": {"electron_phonon_coupling": 0.292, "transport_coupling": {"along a": 0.309, "along b": 0.308, "along c": 0.316}, "log_mean_phonon_meV": 14.9, "squared_plasma_energy_eV2": {"along a": 58.1, "along b": 47.8, "along c": 38.6}}}, "RPBE": {"resistivity_uohm_cm": {"295 K": {"along a": 7.7, "along b": 9.37, "along c": 11.8, "mean": 9.33}, "373 K": {"along a": 9.85, "along b": 12.0, "along c": 15.1, "mean": 11.9}, "673 K": {"along a": 18.0, "along b": 22.1, "along c": 27.5, "mean": 21.9}}, "at_295_K": {"mean_free_path_nm": {"along a": 11.8, "along b": 10.4, "along c": 10.2}, "current_weighted_mean_free_path_nm": {"along a": 12.2, "along b": 10.7, "along c": 10.7}}, "on_the_0_K_Fermi_surface": {"electron_phonon_coupling": 0.339, "transport_coupling": {"along a": 0.35, "along b": 0.35, "along c": 0.361}, "log_mean_phonon_meV": 13.2, "squared_plasma_energy_eV2": {"along a": 52.2, "along b": 42.7, "along c": 35.1}}}}, "mean_resistivity_at_295_K": {"range_across_methods_as_percent_of_their_mean": 25.0, "over_copper's_in_the_same_functional": {"r²SCAN": 4.47, "PBEsol": 4.51, "RPBE": 5.0}}, "convergence_in_r²SCAN_at_295_K": {"meshes": {"electrons": [16, 12, 12], "phonons": [4, 3, 3], "scattering": [16, 12, 12]}, "compared_with": "only a scattering mesh of half the divisions", "largest_change_of_the_resistivity_along_an_axis_percent": -0.9}, "run_times": ["r²SCAN relaxation of the crystal, with a search for lower electronic states, in the DFT code (8 atoms): 816 s on 16 vCPUs (Intel Xeon).", "PBEsol relaxation of the crystal, with a search for lower electronic states, in the DFT code (8 atoms): 103 s on 32 vCPUs (AMD EPYC 9755).", "RPBE relaxation of the crystal, with a search for lower electronic states, in the DFT code (8 atoms): 133 s on 32 vCPUs (AMD EPYC 9755).", "r²SCAN phonons and phonon-limited resistivity, in the DFT code, 2 runs (8 atoms): 132 to 142 s each on one H100.", "PBEsol phonons and phonon-limited resistivity, in the DFT code (8 atoms): 2,160 s on 32 vCPUs (Intel Xeon).", "RPBE phonons and phonon-limited resistivity, in the DFT code, 2 runs (8 atoms): 2,049 to 2,252 s each on 32 vCPUs (AMD EPYC 9755, Intel Xeon).", "PBEsol phonons and phonon-limited resistivity, in the DFT code (8 atoms): 91 s on one H100."]}